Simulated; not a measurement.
{"film": "amorphous InGaZnO₄ of low density (5.24 g/cm³)", "defect": "an oxygen vacancy", "method": "Plane-wave PAW DFT in VASP 6.6.1, with the potentials In_d, Ga_d_GW, Zn, O and H, at 450 eV, in a periodic amorphous cell of about 72 metal atoms, made self-consistent at the one k-point (¼, ¼, ¼). Each run begins with a rough one in PBEsol, which in a charged cell gives a BRMIX warning, as it starts from neutral atoms. Every run is a single point at a structure that r²SCAN relaxed in our DFT code, in a cell that a learned potential had quenched. A defect's structure is a minimum from a search about one site. It needn't be the lowest there, nor its charge the stable one. The cell has one defect for about 100 O, and a uniform background cancels any charge. Its O are matched to the perfect film's by the least movement, which also names any vacant site, and a distance from the defect is from the nearest of that site and its H. r²SCAN and LAK are meta-GGAs, and HSE06 is a screened hybrid. A quadrupole coupling, as NMR sees it, is C_Q = eQV_zz/h, where V_zz is the largest principal value in size of the electric field gradient at the nucleus, with the atoms at rest and no spin. η is that tensor's asymmetry, from 0 to 1, and near 1 the sign of C_Q means little. Q is 2.85783 for ²H, −25.58 for ¹⁷O, 772 for ¹¹⁵In, 107 for ⁷¹Ga and 122 for ⁶⁷Zn, in mb (Pyykkö, Mol. Phys. 116, 1328, 2018), the last good to 8%. The cores are frozen, so their polarisation is left out. The atoms described are any H, any hydroxyl's O, the nearest metal to any H on metal and, where electrons are trapped, the nearby metal or pair of metals whose spheres gain most s electrons in r²SCAN. Beside an H, those must also match the metals that hold the electrons in our DFT code. If that leaves no O or no metal, the most changed one is added, which is that within 4 Å whose 1s level the defect moves most, up or down. In, Ga and Zn count as bonded to O within 2.65, 2.35 and 2.5 Å, and to H within 2.45, 2.2 and 2.25, and H to O within 1.3.", "film's_making": "The film is modelled by 8 cubic, periodic and stoichiometric cells of 168 atoms, with no surface and no hydrogen of their own. A learned potential cooled each from a melt, at 10 K/ps from 1,900 to 700 K, in a swollen box that it then released, which left it less dense, with wider voids. r²SCAN relaxed the cells to zero pressure, though a cube keeps a shear stress of about 1 GPa, and aged them: it put a vacancy (neutral, and +2) or a proton at each O, or a hydride beside each metal atom, relaxed, undid that and relaxed again, and kept any form that was over 0.04 eV lower with no O–O or metal–metal bond. A wider search can still find lower ones. A sputtered or ALD film isn't made so, and its structure may differ.", "known_errors": "Against PySCF's r²SCAN with all electrons in 11 small molecules, the gradients at In, Ga and Zn were on average 10 to 12% too small with the usual potentials, and 2 to 4% with semicore ones, which free the next s and p shells. With either they were about 4% too small at O, and 3% too large at H. In four cells of amorphous InGaZnO₄, semicore potentials raised In's by 10%, Ga's by 9% and Zn's by 4%. No value here is corrected for that. In five defects' cells with the usual potentials, a cutoff of 600 eV or four k-points moved an element's in r²SCAN by under 1% on average. No larger cell was tried, and no second code has repeated a film.", "lab_check": "Against seven measured couplings of Zn, Ga and O in crystalline oxides and hydroxides, r²SCAN's median miss was 20%, which misses our bar of 15%, LAK's 20% and HSE06's 18%. r²SCAN's were 20 to 26% too small at three Ga, 43% at the one Zn, and up to 17% too large at three O. With semicore potentials, which we tried afterwards, its median miss was 18%. We found none at In or H, or in a film.", "series": "Quadrupole couplings: oxygen vacancies in amorphous InGaZnO₄ of low density (5.24 g/cm³)", "cell": {"name": "cell 3, site 79", "atoms_with_no_defect": "In24 Ga24 Zn24 O96", "side_Å": 13.47, "film's_density_g/cm³": 5.24}, "charge": "+2", "metals_about_the_vacant_site_in_the_perfect_film": "In3Zn", "atoms_within_4_Å_of_the_defect_or_described_below,_by_their_numbers_in_this_cell,_xyz_in_Å": "the vacant site: 0.00 0.00 0.00; O 146: -1.71 0.18 -0.97; In 1: -1.25 -1.77 -1.01; In 22: -1.92 1.77 0.45; O 80: 2.01 1.75 -0.14; Zn 69: 1.66 1.04 -1.94; O 128: 0.35 -2.78 -0.26; O 78: 2.35 -0.83 -1.61; O 153: -0.48 2.48 1.75; In 11: 2.67 0.71 1.54; O 154: -0.84 2.90 -0.97; Zn 52: 0.59 3.21 0.34; In 21: 2.41 -2.35 -0.25; In 6: -1.73 1.39 -2.62; O 108: 2.84 -1.33 1.53; O 97: 0.24 1.37 -3.23; O 121: -3.12 0.53 1.54; O 75: -2.74 -2.43 0.31; Zn 56: -0.33 1.70 3.46; O 90: 1.77 1.20 3.35", "about_this_form": ["The film doesn't go back once this defect is undone, so its changes include a lasting rearrangement."], "nuclei": [{"nucleus": "¹⁷O of atom 90", "is": "the most changed O within 4 Å", "neighbours_(and_how_many_O_each_metal_has)": "Zn at 1.90 Å (4 O), In at 2.08 Å (4 O), Zn at 2.16 Å (4 O), In at 2.23 Å (5 O)", "from_the_defect_Å": 3.98, "in_the_perfect_film": "Zn at 1.89 Å (4 O), In at 2.02 Å (5 O), In at 2.09 Å (5 O)", "moved_from_there_Å": 0.33, "in_the_perfect_film_in_r²SCAN": {"C_Q_MHz": -3.18, "η": 0.93}, "C_Q_MHz": {"r²SCAN": 3.47, "LAK": 3.33, "HSE06": 3.62}, "η": {"r²SCAN": 0.57, "LAK": 0.54, "HSE06": 0.6}}, {"nucleus": "⁶⁷Zn of atom 56", "is": "the most changed metal within 4 Å", "neighbours": "O at 1.88, 1.92, 2.03 and 2.16 Å; nearest metal In at 3.09 Å", "from_the_defect_Å": 3.86, "in_the_perfect_film": "O at 1.89, 1.96, 1.97 and 2.18 Å; nearest metal Ga at 2.84 Å", "moved_from_there_Å": 0.41, "in_the_perfect_film_in_r²SCAN": {"C_Q_MHz": 28.4, "η": 0.72}, "C_Q_MHz": {"r²SCAN": 30.0, "LAK": 30.2, "HSE06": -30.9}, "η": {"r²SCAN": 0.98, "LAK": 0.98, "HSE06": 0.97}}], "other_atoms_within_4_Å": {"columns": "the atom (and its neighbours), its distance from the defect in Å, C_Q in MHz in the perfect film in r²SCAN, the same here in r²SCAN, LAK and HSE06, and η here in r²SCAN", "rows": ["O 146 (In3) 1.97 3.02 5.12 4.62 5.42 0.74", "In 1 (4 O, was 5 O) 2.39 -265 -266 -262 -283 0.73", "In 22 (5 O, was 6 O) 2.65 236 329 325 350 0.58", "O 80 (InZn3) 2.67 -2.59 -2.44 -2.25 -2.61 0.50", "Zn 69 (4 O) 2.76 19.5 27.0 27.7 27.5 0.72", "O 128 (In2Zn) 2.81 4.84 5.07 4.60 5.29 0.58", "O 78 (InGaZn) 2.96 4.91 4.92 4.39 5.18 0.27", "O 153 (InZn2, was In2Zn2) 3.08 -2.21 4.84 4.35 5.05 0.04", "In 11 (4 O, was 5 O) 3.16 -371 206 202 220 0.64", "O 154 (In2Zn2, was InZn2) 3.17 1.90 1.87 1.73 1.97 0.15", "Zn 52 (4 O) 3.28 -20.9 -20.6 -20.7 -21.9 0.77", "In 21 (5 O) 3.37 113 108 106 114 0.69", "In 6 (5 O, was 4 O) 3.43 221 231 228 241 0.93", "O 108 (In3) 3.49 5.79 5.97 5.44 6.28 0.43", "O 97 (In2Zn2, was In2Zn) 3.52 4.57 2.02 -1.82 2.16 0.86", "O 121 (In3, was In4) 3.52 2.58 -4.01 -3.73 -4.17 0.96", "O 75 (In2Ga) 3.68 4.84 5.11 4.66 5.39 0.27"]}, "run_times": ["r²SCAN ground state, with core levels and field gradients, in VASP, 2 runs (167 to 168 atoms): 658 to 925 s each on 16 vCPUs (AMD EPYC, Intel Xeon).", "LAK ground state, with core levels and field gradients, in VASP (167 atoms): 797 s on 16 vCPUs (AMD EPYC).", "HSE06 ground state, with core levels and field gradients, in VASP (167 atoms): 2,448 s on 16 vCPUs (AMD EPYC)."]}